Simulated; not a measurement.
{"material": "amorphous SiO₂/largely crystalline HfO₂ with an oxide layer of 75% Ag and 25% B", "family": "dipole layers between amorphous silica and largely crystalline hafnia", "design": {"dopant": "B", "codopant": "Ag", "share": 75}, "added_cations_1e14_per_cm2": {"Ag": 5.44, "B": 1.81}, "method": "Learned potentials made this structure. NEP89 quenched the two films, and PET-MAD relaxed them, and then, with every mass set to 25 u, melted the middle of the stack at 5000 K, held it at 3200 K for 4.5 ps, cooled it to 1400 K in 9 ps and then to 100 K, and relaxed it. r²SCAN at 500 eV (PAW, Γ point, dipole correction) then relaxed it for up to 12 steps, towards 0.12 eV/Å. Atoms tagged 0 stayed where the potentials put them, and those tagged 2 moved as one body. The undoped stacks' and crystalline oxides' values were calculated beforehand in the DFT code, with the same PAW files. A threshold shift is the vacuum step of a blank, which is the same stack with a layer of HfO₂, less this stack's.", "check_against_measurements": "This method missed its check: for six elements, differences between mean shifts were 0.32 V off, where 0.25 was allowed and predicting no change gives 0.44. That supports a large change's direction, and not its size. The other quantities are unchecked. No measured shift was compared for Ag. No measured shift was compared for B.", "limits": "There is no silicon channel, gate metal or fixed charge, and the layer was put at the interface by hand. The potentials have no explicit long-range electrostatics. PET-MAD's energies favour large dipoles more than r²SCAN's do, so it probably exaggerates differences between layers. The slab's free faces can set its gap. The melt's height is fixed by an assumed volume for each oxide, which the added thickness mostly repeats.", "note": "This is one small glass. Its step scatters from glass to glass by 0.6 to 1.2 V, depending on the layer, so only the mean of many is a prediction. A state's shares are as the DFT code divides it among the atoms, and another division would give other shares.", "zero_of_the_shifts": "The blank only adds HfO₂ to HfO₂, which should shift nothing, yet its vacuum step lies 0.26 ± 0.05 V from that of the stack with no layer, for an unknown cause. So the zero of these shifts is unsure by about that much, and those from the blank were mostly more negative than the measured ones.", "threshold_shift_of_all_cells_V": {"mean": -0.777, "standard_error": 0.094, "cells": 124, "mean_from_the_stack_with_no_layer": -0.51}, "r2SCAN": {"vacuum_step_hafnia_less_silica_eV": -0.432, "slab_gap_eV": 3.028, "highest_filled_state_shares": {"Si": 0.0, "O": 0.64, "Hf": 0.04, "Ag": 0.31, "B": 0.0}, "lowest_empty_state_shares": {"Si": 0.03, "O": 0.45, "Hf": 0.08, "Ag": 0.44, "B": 0.0}, "threshold_shift_V": -1.409, "largest_force_left_eV_per_angstrom": 0.116, "dopants": {"Ag": {"effective_coordination_number": 3.22, "oxygen_bond_angstrom": 2.321, "share_of_its_oxygens_on_Si": 0.5, "share_of_its_oxygens_on_Hf": 0.59}, "B": {"effective_coordination_number": 2.99, "oxygen_bond_angstrom": 1.379, "share_of_its_oxygens_on_Si": 0.0, "share_of_its_oxygens_on_Hf": 1.0}}, "Si_O_Si_bridges": 46, "oxygens_on_one_Si": 5, "O_O_bonds": 0}, "structure_from_the_learned_potentials": {"cell_angstrom": [10.5, 10.5, 29.0], "elements": "Si O O O O Si Si O O O Si O Si O O Si Si O Si Si O O O O O O O Si O O Si O O O O O O O Si O Si Si O O Si O Si O O O O Si O O O O Si O O O Si O O Si O O Si O O Si Si Si O O O O Hf O O Hf Hf O O O O O Hf O O O O O Hf O O O Hf O O O O O O Hf O O Hf Hf Hf O O O O O Hf O O Hf Hf Hf O O Hf O O Hf O O O O Hf Hf O O Hf O Hf O Hf Hf O Hf Hf O Ag Ag B Ag Ag B O O O Ag O Ag O O", "tags": "11111010010010001101010101001101001111001001101010010010000111100101101111211121121112111212112221221111212212122111111222222121212211222212222211111111111111", "positions_angstrom": [[9.392, 3.03, 12.625], [6.177, 6.549, 11.267], [1.234, 7.904, 11.534], [6.257, 8.989, 12.436], [0.458, 3.326, 12.937], [1.683, 9.349, 6.217], [9.155, 6.898, 9.936], [3.358, 4.165, 8.813], [4.925, 0.256, 5.974], [8.226, 7.96, 10.75], [9.61, 0.079, 6.401], [5.833, 0.377, 8.441], [4.377, 4.203, 13.319], [0.012, 7.313, 9.093], [5.95, 8.423, 5.645], [5.747, 9.278, 8.711], [8.095, 1.821, 10.294], [2.922, 3.86, 13.999], [7.364, 8.308, 6.489], [5.013, 1.913, 11.22], [2.105, 6.207, 8.06], [1.205, 5.782, 13.126], [8.967, 1.576, 6.223], [9.097, 1.537, 13.254], [4.511, 8.769, 7.766], [5.239, 9.026, 10.185], [7.072, 8.589, 8.072], [4.584, 9.181, 6.172], [8.533, 0.395, 11.0], [3.042, 9.883, 11.77], [1.116, 0.447, 8.522], [4.863, 2.932, 12.452], [8.209, 4.13, 6.913], [3.106, 8.949, 5.494], [8.809, 9.458, 13.466], [3.993, 5.304, 12.202], [6.525, 2.24, 10.601], [5.154, 0.501, 11.956], [8.014, 2.541, 7.145], [8.266, 6.064, 8.814], [7.149, 7.712, 12.005], [0.682, 6.831, 7.689], [0.907, 7.991, 6.61], [0.415, 10.316, 12.269], [4.732, 9.403, 11.713], [1.533, 2.036, 8.507], [9.328, 0.104, 12.468], [8.243, 2.182, 8.717], [1.63, 5.34, 10.578], [2.145, 10.183, 7.529], [6.48, 2.259, 6.738], [1.526, 9.543, 11.366], [10.131, 0.107, 7.959], [10.202, 5.732, 7.033], [8.34, 4.142, 13.052], [7.892, 6.78, 6.32], [8.597, 5.654, 7.264], [3.987, 2.076, 7.547], [8.492, 9.428, 6.082], [9.796, 6.055, 11.189], [1.354, 4.308, 13.874], [3.906, 6.43, 9.895], [9.127, 2.882, 10.998], [5.31, 1.259, 7.178], [0.48, 10.253, 5.523], [3.787, 2.01, 10.139], [3.064, 2.584, 8.745], [1.25, 10.174, 9.912], [4.134, 7.857, 12.185], [2.675, 5.5, 9.38], [4.547, 6.542, 11.364], [0.845, 6.306, 11.63], [1.736, 0.298, 17.338], [5.519, 4.679, 14.316], [1.865, 9.409, 21.692], [0.092, 2.766, 19.024], [8.47, 8.15, 15.053], [10.038, 8.346, 16.44], [8.863, 9.409, 21.691], [3.579, 9.907, 17.818], [1.821, 6.783, 19.417], [3.615, 9.083, 23.505], [4.121, 6.577, 16.764], [3.542, 8.81, 16.071], [10.406, 0.085, 19.806], [1.86, 1.436, 21.491], [1.806, 3.806, 19.369], [0.268, 5.392, 19.969], [10.495, 7.874, 19.211], [5.364, 4.157, 21.691], [6.941, 2.94, 19.187], [8.865, 4.161, 21.694], [5.965, 6.782, 17.551], [2.264, 8.516, 18.506], [3.613, 1.39, 23.445], [0.113, 6.642, 23.456], [3.615, 0.022, 21.974], [5.335, 0.676, 17.65], [7.114, 6.641, 23.45], [1.865, 4.161, 21.689], [7.128, 0.356, 19.735], [7.282, 9.524, 15.983], [3.847, 0.166, 19.763], [5.135, 1.698, 19.394], [0.116, 3.831, 23.504], [9.366, 6.243, 14.941], [5.364, 7.936, 23.081], [0.113, 0.024, 21.975], [7.532, 5.101, 14.662], [7.112, 3.831, 23.506], [3.515, 2.81, 18.898], [0.113, 9.084, 23.504], [8.862, 1.437, 21.494], [5.921, 4.81, 18.038], [8.967, 6.556, 19.314], [1.622, 5.281, 17.92], [1.998, 7.023, 15.796], [9.07, 1.524, 19.416], [0.245, 6.085, 16.34], [8.863, 7.937, 23.082], [8.865, 6.688, 21.497], [3.615, 6.641, 23.453], [5.363, 2.685, 23.08], [5.361, 1.436, 21.494], [0.113, 1.391, 23.447], [0.297, 9.536, 18.02], [7.112, 9.082, 23.505], [7.923, 3.654, 15.767], [5.362, 6.684, 21.497], [9.347, 5.666, 17.657], [8.864, 2.686, 23.08], [1.863, 7.938, 23.085], [7.38, 5.239, 19.798], [7.62, 7.874, 18.502], [0.114, 5.276, 21.982], [5.365, 9.407, 21.689], [3.615, 5.274, 21.98], [7.114, 1.39, 23.452], [6.931, 9.776, 17.956], [7.114, 5.273, 21.979], [1.862, 6.688, 21.5], [1.864, 2.686, 23.077], [7.115, 0.024, 21.978], [3.614, 3.832, 23.505], [3.726, 4.245, 16.955], [2.561, 8.071, 13.848], [6.759, 4.292, 18.983], [7.21, 4.588, 10.947], [8.512, 1.892, 16.464], [3.228, 7.478, 16.225], [8.976, 0.27, 17.748], [0.815, 4.286, 15.4], [7.677, 7.031, 13.347], [6.736, 0.399, 14.192], [5.25, 8.618, 18.142], [1.129, 2.335, 16.624], [3.204, 5.367, 19.897], [6.993, 6.789, 15.899]]}, "structure_after_r2SCAN": {"cell_angstrom": [10.5, 10.5, 29.0], "elements": "Si O O O O Si Si O O O Si O Si O O Si Si O Si Si O O O O O O O Si O O Si O O O O O O O Si O Si Si O O Si O Si O O O O Si O O O O Si O O O Si O O Si O O Si O O Si Si Si O O O O Hf O O Hf Hf O O O O O Hf O O O O O Hf O O O Hf O O O O O O Hf O O Hf Hf Hf O O O O O Hf O O Hf Hf Hf O O Hf O O Hf O O O O Hf Hf O O Hf O Hf O Hf Hf O Hf Hf O Ag Ag B Ag Ag B O O O Ag O Ag O O", "tags": "11111010010010001101010101001101001111001001101010010010000111100101101111211121121112111212112221221111212212122111111222222121212211222212222211111111111111", "positions_angstrom": [[9.443, 3.082, 12.627], [6.161, 6.601, 11.19], [1.192, 7.912, 11.447], [6.245, 9.017, 12.332], [0.522, 3.383, 12.88], [1.683, 9.349, 6.217], [9.154, 6.892, 9.926], [3.358, 4.165, 8.813], [4.925, 0.256, 5.974], [8.241, 7.984, 10.717], [9.61, 0.079, 6.401], [5.833, 0.377, 8.441], [4.394, 4.241, 13.286], [0.012, 7.313, 9.093], [5.95, 8.423, 5.645], [5.747, 9.278, 8.711], [8.081, 1.873, 10.301], [2.942, 3.956, 13.994], [7.364, 8.308, 6.489], [4.99, 1.904, 11.249], [2.105, 6.207, 8.06], [1.227, 5.858, 13.091], [8.967, 1.576, 6.223], [9.188, 1.592, 13.243], [4.511, 8.769, 7.766], [5.149, 9.068, 10.154], [7.072, 8.589, 8.072], [4.584, 9.181, 6.172], [8.558, 0.456, 10.989], [2.976, 9.874, 11.798], [1.116, 0.447, 8.522], [4.842, 2.911, 12.489], [8.209, 4.13, 6.913], [3.106, 8.949, 5.494], [8.738, 9.517, 13.402], [4.045, 5.266, 12.094], [6.501, 2.22, 10.63], [5.053, 0.489, 12.006], [8.014, 2.541, 7.145], [8.266, 6.064, 8.814], [7.144, 7.738, 11.944], [0.682, 6.831, 7.689], [0.907, 7.991, 6.61], [0.401, 10.303, 12.283], [4.678, 9.378, 11.698], [1.533, 2.036, 8.507], [9.316, 0.163, 12.461], [8.243, 2.182, 8.717], [1.613, 5.339, 10.56], [2.145, 10.183, 7.529], [6.48, 2.259, 6.738], [1.472, 9.522, 11.345], [10.131, 0.107, 7.959], [10.202, 5.732, 7.033], [8.43, 4.18, 13.166], [7.892, 6.78, 6.32], [8.597, 5.654, 7.264], [3.987, 2.076, 7.547], [8.492, 9.428, 6.082], [9.78, 6.051, 11.183], [1.377, 4.403, 13.823], [3.875, 6.476, 9.875], [9.071, 2.97, 11.015], [5.31, 1.259, 7.178], [0.48, 10.253, 5.523], [3.785, 2.009, 10.143], [3.064, 2.584, 8.745], [1.237, 10.188, 9.909], [4.11, 7.86, 12.201], [2.675, 5.5, 9.38], [4.53, 6.58, 11.341], [0.837, 6.329, 11.6], [1.715, 0.524, 17.183], [5.55, 4.755, 14.244], [1.82, 9.706, 21.547], [0.053, 3.033, 18.906], [8.444, 8.293, 15.013], [10.051, 8.583, 16.302], [8.818, 9.706, 21.546], [3.559, 10.156, 17.728], [1.783, 7.042, 19.286], [3.57, 9.38, 23.36], [4.135, 6.843, 16.608], [3.582, 9.073, 15.908], [10.388, 0.377, 19.672], [1.815, 1.734, 21.346], [1.767, 4.062, 19.257], [0.234, 5.668, 19.824], [10.462, 8.161, 19.105], [5.319, 4.455, 21.546], [6.91, 3.212, 19.097], [8.82, 4.458, 21.549], [5.926, 6.993, 17.518], [2.238, 8.755, 18.354], [3.568, 1.688, 23.3], [0.068, 6.94, 23.31], [3.57, 0.319, 21.829], [5.296, 0.92, 17.522], [7.069, 6.938, 23.305], [1.82, 4.458, 21.544], [7.086, 0.629, 19.6], [7.235, 9.696, 15.896], [3.808, 0.438, 19.627], [5.101, 1.984, 19.252], [0.072, 4.128, 23.359], [9.368, 6.418, 14.858], [5.319, 8.234, 22.936], [0.068, 0.321, 21.83], [7.536, 5.251, 14.684], [7.068, 4.129, 23.361], [3.462, 3.067, 18.79], [0.068, 9.382, 23.359], [8.817, 1.735, 21.349], [5.776, 5.001, 17.936], [8.957, 6.819, 19.17], [1.619, 5.543, 17.779], [2.037, 7.296, 15.562], [9.031, 1.79, 19.275], [0.314, 6.32, 16.196], [8.818, 8.235, 22.936], [8.82, 6.986, 21.352], [3.57, 6.938, 23.308], [5.318, 2.983, 22.935], [5.316, 1.734, 21.349], [0.068, 1.688, 23.302], [0.26, 9.79, 17.907], [7.067, 9.38, 23.36], [7.897, 3.909, 15.908], [5.317, 6.982, 21.352], [9.394, 5.977, 17.515], [8.819, 2.983, 22.935], [1.818, 8.236, 22.939], [7.303, 5.553, 19.595], [7.59, 8.13, 18.376], [0.069, 5.573, 21.836], [5.32, 9.705, 21.543], [3.57, 5.572, 21.834], [7.07, 1.687, 23.306], [6.887, 10.01, 17.864], [7.07, 5.57, 21.834], [1.818, 6.986, 21.355], [1.819, 2.983, 22.931], [7.07, 0.321, 21.832], [3.569, 4.129, 23.359], [3.642, 4.487, 16.749], [2.365, 9.198, 14.032], [6.678, 4.542, 18.848], [7.121, 4.598, 11.278], [8.518, 2.106, 16.408], [3.255, 7.721, 16.03], [8.944, 0.458, 17.643], [0.801, 4.45, 15.331], [7.622, 7.082, 13.305], [6.148, 0.05, 14.194], [5.198, 8.848, 18.06], [1.093, 2.522, 16.497], [3.171, 5.644, 19.762], [6.982, 6.94, 15.875]]}, "run_times": ["melt and quench of 2 cells with the learned potential PET-MAD, 64 runs (158 atoms): 3,214 to 6,331 s each on 4 vCPUs (AMD EPYC, Intel Xeon).", "r²SCAN relaxation, 126 runs (158 atoms): 135 to 856 s each on 16 vCPUs (AMD EPYC, Intel Xeon).", "HSE06 single point, 4 runs (158 atoms): 378 to 540 s each on 16 vCPUs (AMD EPYC)."]}